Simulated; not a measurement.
{"formula": "AgZnAl", "space_group": "P3m1", "property": "relaxed structure and formation energy", "method": {"name": "r²SCAN", "program": "dft", "known_error": "On alloys and other crystals with few anions or none in our tests, it missed measured formation enthalpies by 0.05 eV per atom and volumes by 1.5% on average. Its competing phases and elements may have used one too. Put on one zero, their energies agreed within 0.13 meV per atom in nine of ten, but about one magnetic run in fifty ended in another state."}, "notes": ["A learned potential took the relaxation's first steps, and DFT finished it. No distortion of lower symmetry was looked for, except any that an order of spins or orbitals brings, so the crystal may be unstable against one.", "The hull is built from a list of measured and predicted phases of these elements, in the same method. Most of those were relaxed by a learned potential and then loosely by DFT, which in a few left the potential's cell as it was.", "In our tests the cohesive energies of 22 transition metals missed by 0.4 eV per atom on average, and a compound carries its elements' errors in proportion.", "The states at the Fermi level are averaged over about 0.1 eV.", "The formation energy is relative to fcc Ag, hcp Zn and fcc Al.", "Our list of phases has no other structure of this formula, so none was compared."], "values": {"formation_energy_eV_per_atom": -0.003, "energy_above_hull_meV_per_atom": 36, "cohesive_energy_eV_per_atom": 2.65, "band_gap_eV": 0.0, "states_at_fermi_level_per_eV_per_atom": 0.29, "unenhanced_sommerfeld_coefficient_mJ_per_K2_per_mol_of_atoms": 0.69, "density_g_per_cm3": 7.0, "volume_Å3_per_atom": 15.82, "magnetic_order": "none", "dimensions_of_bonding": 3, "is_polar": true, "nearest_neighbours_Å": {"Zn–Al": 2.71, "Ag–Zn": 2.76}, "neighbours": {"Ag": "3 Zn at 2.76 Å, 3 Al at 2.77 Å and 6 Ag at 2.89 Å [cuboctahedron]", "Zn": "3 Al at 2.71 Å, 3 Ag at 2.76 Å and 6 Zn at 2.89 Å [cuboctahedron]", "Al": "3 Zn at 2.71 Å, 3 Ag at 2.77 Å and 6 Al at 2.89 Å [cuboctahedron]"}, "lowest_mixture_of_other_formulas": [{"formula": "AgZn2", "space_group": "Fd-3m", "share_of_atoms": 0.5, "formation_energy_eV_per_atom": -0.048, "structure_is_by_analogy": true}, {"formula": "AgAl", "space_group": "Pmmn", "share_of_atoms": 0.333, "formation_energy_eV_per_atom": -0.043, "structure_is_from": "Alexandria"}, {"formula": "Al", "share_of_atoms": 0.167}], "energy_above_that_mixture_meV_per_atom": 36}, "structure": {"cell": {"a": 2.891, "c": 6.556}, "sites": [["Ag", "1a", 0, 0, 0], ["Zn", "1b", "1/3", "2/3", 0.3357], ["Al", "1c", "2/3", "1/3", 0.662]], "relaxed_in": "r²SCAN", "before_relaxation": {"source": "a calculated one from the Alexandria database", "space_group": "P3m1", "cell": {"a": 2.954, "c": 6.55}, "sites": [["Ag", "1a", 0, 0, 0], ["Zn", "1b", "1/3", "2/3", 0.3379], ["Al", "1c", "2/3", "1/3", 0.6644]]}}, "notes_on_the_results": {"notes": ["The relaxed crystal is itself among the listed phases, one from Alexandria.", "No lower state came from starting with parallel spins."]}, "run_times": {"relaxation_and_ground_state": ["The learned potential PET-MAD, first guess at the structure, which DFT may not use (3 atoms): 14 s on 4 vCPUs (AMD EPYC).", "r²SCAN single point, 4 runs (3 atoms): from 4 s (864 k-points, light settings) to 10 s (864 k-points, spin-polarised, light settings) on 4 vCPUs (Intel Xeon), summing to 27 s.", "r²SCAN relaxation, 2 runs (3 atoms): 8 s (882 k-points, 5 steps) and 25 s (4,608 k-points, 6 steps) on 4 vCPUs (AMD EPYC).", "r²SCAN single point with band energies (3 atoms, 1,125 k-points, bands at 449 k-points): 8 s on 4 vCPUs (AMD EPYC).", "Together these used 5.5 vCPU-minutes."]}}